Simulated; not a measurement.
{"step": "SiH2OC(CH3)(CHC(CH3)(O))* → acac* + SiH2*", "abbreviations": {"acac": "acetylacetonate, C5H7O2"}, "face": "Ni(111)", "about": "Part of a network of reactions for the thermal atomic layer deposition of Ni on itself. The slab was cut from the crystal at rev-vdW-DF2's lattice (a = 3.497 Å), and is 6.1 Å thick, with its lowest 50% of atoms held. It's a magnet in rev-vdW-DF2, with up to 0.7 μB on an atom, and the learned potentials that proposed its structures take no spin. In rev-vdW-DF2's tests of this slab with Cl, CO and an adatom, a finer k-mesh than the energies' moved an energy of adsorption by up to 0.01 eV (0.8%), a wider cell (where the site was the same) by 0.007 eV (0.4%), and more held layers by 0.01 eV (0.6%), where the percentages are of those energies' mean size. r²SCAN+rVV10 makes the clean slab a stronger magnet than rev-vdW-DF2 does (0.81 μB an atom against 0.65), and can stand apart on it: counted from CH₄ and H₂, it puts a C atom 0.48 eV higher, against at most 0.13 on the pure metals without spin.", "method": "Plane-wave PAW DFT in our DFT code. rev-vdW-DF2 made the structures and vibrations, from starts that learned potentials proposed, and r²SCAN+rVV10, optB88-vdW and RPBE are single points on those structures. optB88-vdW is close kin to rev-vdW-DF2, so their agreement shows little, and RPBE has no dispersion, so it binds large fragments too weakly. A star marks what is adsorbed. Each fragment is alone in its cell on a clean face, where a film that grows is crowded and rough. Energies are electronic, with no zero-point energy unless they say so. The slab is Ni64, with its lowest 32 atoms held, in a cell of 0.85 nm² by 22.5 Å, with a dipole correction. Its k-mesh is 2×2 shifted for structures and 3×3 shifted for energies, which are extrapolated from a Gaussian smearing of 0.2 eV. Each energy had a search for lower electronic states. rev-vdW-DF2's also tested for a magnet, and the other methods have spin only where it found one. Wavenumbers are with the slab held still, so by the reduced mass the stretch of a bond to one of its atoms is too low, by up to about half where that atom is much the lighter. Reactants and products are each at their lowest found, and apart, from runs that aren't among those timed here. Atoms count as bonded within 1.22 times the sum of their covalent radii plus 0.1 Å, and hollows of different stacking aren't told apart.", "search": "The learned potential PET-MAD began 18 scans and 40 guesses with the bonds half made, and refined the lowest, which it also tried at 24 other places. Another learned potential climbed from 32 copies of the lowest tops. DFT tried 3 of the lowest paths, and a lower one may exist. Moves between sites and conformers are taken to be faster than the step. One calculator jumped between all these structures, which is the likely cause of any warning on its trajectory's energy.", "known_errors": ["Against 15 barriers of small molecules on Ru, Rh, Ir and NiAl, derived from measurements (three are those of functionals that match molecular beams, one of them RPBE), the mean absolute error was 0.41 eV (46% of the mean size) in rev-vdW-DF2, 0.50 (55%) in r²SCAN+rVV10, 0.35 (39%) in optB88-vdW and 0.16 (18%) in RPBE. On average rev-vdW-DF2 put the 7 from the gas 0.56 eV (77%) too low, the 5 splittings on the surface 0.29 eV (31%) too low and the 3 recombinations 0.28 eV (22%) too high. In rev-vdW-DF2, 29 differences between them of over 0.2 eV (0.87 on average) were 58% off, and 86% had the right sign. So rev-vdW-DF2 missed our pass mark (0.2 eV and 25%, with differences under 50% off and 85% right in sign). RPBE met it. Trends between faces are barely tested. No measured case had a halogen, a precursor or a large ligand, or was on Mo or a silicide.", "A random 162 steps were searched again on PET-MAD alone, about three times as hard and from another seed. In rev-vdW-DF2 its top was over 0.1 eV lower (about 14% of a typical barrier) in 24, and that much higher in 11. Only 10 of the lower ones were converged saddles that lead to the products, and those were at most 0.5 eV lower.", "As a test of the program alone, VASP made r²SCAN+rVV10 single points on the same structures for 1099 steps of smaller fragments without spin. Its barriers differed from our DFT code's by a mean 0.004 eV (0.6% of their mean size), and by at most 0.03."], "outcome": "The top is a saddle that was converged on DFT's forces, with a negative curvature along its mode. DFT relaxations from its two sides gave the structures before and after it. Those could stop at 0.05 eV/Å, so either may be a shelf and no true minimum.", "top_above_the_reactants_eV": {"rev-vdW-DF2": 0.61, "r²SCAN+rVV10": 0.5, "optB88-vdW": 0.62, "RPBE": 0.63, "range": "0.13 eV, 22% of their mean size (0.12 eV without RPBE)"}, "reaction_energy_eV": {"rev-vdW-DF2": 0.29, "r²SCAN+rVV10": 0.15, "optB88-vdW": 0.3, "RPBE": 0.23, "range": "0.15 eV, 62% of their mean size (0.15 eV without RPBE)", "signs": "agree"}, "rates": {"about": "By transition-state theory, at kT/h over the highest in free energy of the top and the two sides, with no tunnelling, diffusion or count of equivalent paths. Where two fragments meet, a constant is per site, and is to be multiplied by both coverages. The adsorbate's atoms vibrate harmonically on a rigid slab, with imaginary modes and those under 50 cm⁻¹ raised to that, which understates the entropy of what is loosely bound.", "°C": [200, 300, 400], "forward": {"rev-vdW-DF2_zero_point_change_to_the_top_eV": -0.04, "rev-vdW-DF2_prefactor_over_the_top_at_300_°C_per_s": "7.1e+12", "log10_rate_constant_per_s": {"rev-vdW-DF2": [6.7, 7.8, 8.6], "r²SCAN+rVV10": [7.9, 8.8, 9.4], "optB88-vdW": [6.6, 7.8, 8.6], "RPBE": [6.5, 7.7, 8.5], "range": [1.4, 1.1, 0.9], "range_without_RPBE": [1.3, 1.0, 0.8]}}, "backward": {"rev-vdW-DF2_zero_point_change_to_the_top_eV": -0.03, "rev-vdW-DF2_prefactor_over_the_top_at_300_°C_per_s": "6.0e+12", "log10_rate_constant_per_s": {"rev-vdW-DF2": [9.6, 10.2, 10.6], "r²SCAN+rVV10": [9.3, 9.9, 10.4], "optB88-vdW": [9.7, 10.3, 10.7], "RPBE": [8.9, 9.6, 10.1], "range": [0.8, 0.7, 0.6], "range_without_RPBE": [0.4, 0.4, 0.3]}}}, "in_rev-vdW-DF2": {"apart": {"SiH2OC(CH3)(CHC(CH3)(O))*": "C to 1 Ni (×2); O to 2 Ni; C to 2 Ni; Si to 3 Ni; H to 1 Ni", "acac*": "C to 1 Ni (×2); O to 2 Ni (×2); C to 2 Ni", "SiH2*": "Si to 3 Ni; H to 1 Ni"}, "along_the_path": {"before": {"eV_against_the_top_on_the_structures_mesh": -0.43, "parting_O14–Si15_Å": 1.73, "bonded": "C to 1 Ni (×3); O to 2 Ni; Si to 3 Ni; H to 1 Ni"}, "top": {"eV_against_the_top_on_the_structures_mesh": 0.0, "parting_O14–Si15_Å": 2.52, "bonded": "C to 1 Ni (×3); O to 2 Ni; O to 1 Ni; Si to 3 Ni; H to 1 Ni"}, "after": {"eV_against_the_top_on_the_structures_mesh": 0.0, "parting_O14–Si15_Å": 2.76, "bonded": "C to 1 Ni (×3); O to 2 Ni; O to 1 Ni; Si to 3 Ni; H to 1 Ni"}}, "at_the_top": {"bonds_to_the_slab_Å": {"C5–Ni(s)": [2.01], "O6–Ni(s)": [2.0, 2.1], "C7–Ni(s)": [2.08], "C9–Ni(s)": [2.09], "O14–Ni(s)": [2.03], "Si15–Ni(s)": [2.19, 2.2, 2.26], "H16–Ni(s)": [1.57]}, "own_bonds_Å": {"C1–C5": 1.51, "C5–O6": 1.35, "C5–C7": 1.47, "C7–C9": 1.47, "C9–C10": 1.51, "C9–O14": 1.33, "Si15–H16": 1.73, "Si15–H17": 1.5}, "bader_charge_e": -0.48, "bader_charges_e": {"C1": 0.01, "C5": 0.51, "O6": -1.03, "C7": -0.18, "C9": 0.58, "C10": 0.02, "O14": -1.08, "Si15": 1.5}, "work_function_eV": {"clean": 5.33, "with_it": 4.26}, "d_band_centre_of_the_bonded_atoms_when_clean_eV": -1.46, "moment_of_the_cell_μB": {"clean": 41.45, "with_it": 39.56}, "largest_move_of_a_slab_atom_Å": 0.12, "wavenumbers_cm-1": "51 96 114 122 148 164 182 205 212 220 250 268 294 353 369 407 430 448 504 506 516 545 580 747 845 865 941 951 974 976 991 1096 1170 1210 1232 1294 1339 1340 1406 1410 1418 1422 1596 2115 2848 2906 2910 2971 2985 3024 3060", "structure_Å": "C1 0.00 0.00 2.85; H2 0.98 0.40 2.55; H3 -0.73 0.81 2.89; H4 0.11 -0.44 3.86; C5 -0.43 -1.11 1.92; O6 0.55 -2.01 1.68; C7 -1.83 -1.53 1.81; H8 -2.01 -2.60 2.05; C9 -2.96 -0.63 2.09; C10 -4.05 -1.09 3.02; H11 -4.23 -2.17 2.93; H12 -4.99 -0.56 2.82; H13 -3.74 -0.86 4.06; O14 -2.77 0.69 1.99; Si15 -4.59 2.40 1.67; H16 -3.16 3.36 1.63; H17 -4.79 2.39 3.15; Ni(s) -0.97 -0.97 -0.01; Ni(s) 1.54 -1.05 0.09; Ni(s) 0.27 -3.18 0.08; Ni(s) -3.45 -1.04 0.10; Ni(s) -2.21 1.13 0.09; Ni(s) -4.75 1.06 -0.05; Ni(s) -5.94 3.24 0.06; Ni(s) -3.37 3.30 0.07"}}, "doubts": ["Some of these results are doubtful; see the notes after them."], "notes_on_the_results": {"doubts": ["On a rigid slab the saddle has no imaginary mode, so its lowest one is left out of the rates."]}, "run_times": ["a search for a fragment's poses with the learned potential PET-MAD (81 atoms): 645 s on 16 vCPUs (Intel Xeon).", "a search for a step's saddles with the learned potential PET-MAD (81 atoms): 1,108 s on 16 vCPUs (Intel Xeon).", "rev-vdW-DF2 search for a saddle and its ends in our DFT code, with the learned potential PET-MAD choosing the steps (81 atoms): 1,415 s on 16 vCPUs (AMD EPYC).", "rev-vdW-DF2 relaxation of a slab in our DFT code (64 atoms): 78 s on 16 vCPUs (AMD EPYC).", "rev-vdW-DF2 single point on a slab in our DFT code, with a search for lower electronic states, 3 runs (64 to 81 atoms): 145 to 735 s each on 16 vCPUs (AMD EPYC, Intel Xeon).", "r²SCAN+rVV10 single point on a slab in our DFT code, with a search for lower electronic states, 2 runs (64 to 81 atoms): 523 to 550 s each on 16 vCPUs (AMD EPYC, Intel Xeon).", "optB88-vdW single point on a slab in our DFT code, with a search for lower electronic states, 2 runs (64 to 81 atoms): 158 to 431 s each on 16 vCPUs (AMD EPYC, Intel Xeon).", "RPBE single point on a slab in our DFT code, with a search for lower electronic states, 2 runs (64 to 81 atoms): 154 to 316 s each on 16 vCPUs (AMD EPYC, Intel Xeon).", "searches for saddles and their ends with a learned potential, and not DFT (81 atoms): 20 s on one shared H100.", "rev-vdW-DF2 force constants of an adsorbate by finite differences in our DFT code, 3 runs (81 atoms): 1,247 to 1,891 s each on 16 vCPUs (Intel Xeon)."]}